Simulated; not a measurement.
{"formula": "BaSrCd2F8", "space_group": "I-4", "property": "spin–orbit splittings at the band edges", "method": {"name": "r²SCAN with spin–orbit coupling", "program": "dft", "known_error": "In our tests on 11 semiconductors with no atom heavier than tellurium, r²SCAN's split-off energies were typically 5% under the measured ones (in Carrier and Wei, arXiv:cond-mat/0403409), while its gaps are usually too narrow, and its spin splittings have had only one test against measurement (Sakano et al., arXiv:1205.3005)."}, "notes": ["The bands, and so the gap, were made self-consistent with spin–orbit coupling, with no atom moved.", "The remaining notes are on the crystal's structure and ground state.", "The gap of a halide in r²SCAN is typically 25 to 35% too narrow, by our tests."], "values": {"r²SCAN_gap_without_the_coupling_eV": 5.14, "r²SCAN_gap_with_the_coupling_eV": 5.14, "valence_top_at": "Γ", "conduction_bottom_at": "Γ", "valence_spin_splitting_meV": 0, "valence_spin_splitting_coefficient_α_eV_Å": "under 0.05", "conduction_spin_splitting_meV": 0, "conduction_spin_splitting_coefficient_α_eV_Å": "under 0.05"}, "structure": {"cell": {"a": 5.741, "c": 11.493}, "sites": [["Ba", "2a", 0, 0, 0], ["Sr", "2c", 0, 0.5, 0.25], ["Cd", "2b", 0, 0, 0.5], ["Cd", "2d", 0, 0.5, 0.75], ["F", "8g", 0.2095, 0.2357, 0.3877], ["F", "8g", 0.229, 0.7295, 0.855]], "relaxed_in": "r²SCAN", "starting_structure": "a calculated one from the Alexandria database"}, "ground_state": {"method": "r²SCAN", "program": "dft", "energy_above_hull_meV_per_atom": 49, "magnetic_order": "none"}, "notes_on_the_results": {"notes": ["Without the coupling, neither edge is a threefold level that lies clear of the other bands, so no split-off energy is given.", "Spins at the valence edge: the band's two branches lie within 1 meV of each other. Near Γ they have no splitting that is linear in k, or one with a coefficient under 0.05 eV Å. The fit gives about 0.017, which is too small to be resolved here.", "Spins at the conduction edge: the band's two branches lie within 1 meV of each other. Near Γ they have no splitting that is linear in k, or one with a coefficient under 0.05 eV Å."]}, "run_times": {"this_property": ["r²SCAN+SOC single point with band energies (12 atoms, 4×4×4 k-mesh, with a search for the band edges over many further k-points): 28 s on 16 vCPUs (Intel Xeon)."]}}